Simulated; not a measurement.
{"material": "amorphous SiO₂/largely crystalline HfO₂ with an oxide layer of 75% Lu and 25% Ti", "family": "dipole layers between amorphous silica and largely crystalline hafnia", "design": {"dopant": "Lu", "codopant": "Ti", "share": 25}, "added_cations_1e14_per_cm2": {"Lu": 5.44, "Ti": 1.81}, "method": "Learned potentials made this structure. NEP89 quenched the two films, and PET-MAD relaxed them, and then, with every mass set to 25 u, melted the middle of the stack at 5000 K, held it at 3200 K for 4.5 ps, cooled it to 1400 K in 9 ps and then to 100 K, and relaxed it. r²SCAN at 500 eV (PAW, Γ point, dipole correction) then relaxed it for up to 12 steps, towards 0.12 eV/Å. Atoms tagged 0 stayed where the potentials put them, and those tagged 2 moved as one body. The undoped stacks' and crystalline oxides' values were calculated beforehand in the DFT code, with the same PAW files. A threshold shift is the vacuum step of a blank, which is the same stack with a layer of HfO₂, less this stack's.", "check_against_measurements": "This method missed its check: for six elements, differences between mean shifts were 0.32 V off, where 0.25 was allowed and predicting no change gives 0.44. That supports a large change's direction, and not its size. The other quantities are unchecked. No measured shift was compared for Lu. Measured with Ti alone, in other stacks: about +0.25 V for 1 nm of its oxide (Maeng et al., Applied Physics Letters 96, 082905, 2010).", "limits": "There is no silicon channel, gate metal or fixed charge, and the layer was put at the interface by hand. The potentials have no explicit long-range electrostatics. PET-MAD's energies favour large dipoles more than r²SCAN's do, so it probably exaggerates differences between layers. The slab's free faces can set its gap. The melt's height is fixed by an assumed volume for each oxide, which the added thickness mostly repeats.", "note": "This is one small glass. Its step scatters from glass to glass by 0.6 to 1.2 V, depending on the layer, so only the mean of many is a prediction. A state's shares are as the DFT code divides it among the atoms, and another division would give other shares.", "zero_of_the_shifts": "The blank only adds HfO₂ to HfO₂, which should shift nothing, yet its vacuum step lies 0.26 ± 0.05 V from that of the stack with no layer, for an unknown cause. So the zero of these shifts is unsure by about that much, and those from the blank were mostly more negative than the measured ones. This layer's mean shift is negative from the blank and positive from the stack with no layer, so the calculation doesn't show which way it moves a threshold.", "threshold_shift_of_all_cells_V": {"mean": -0.221, "standard_error": 0.071, "cells": 128, "mean_from_the_stack_with_no_layer": 0.044}, "r2SCAN": {"vacuum_step_hafnia_less_silica_eV": -0.299, "slab_gap_eV": 3.333, "highest_filled_state_shares": {"Si": 0.0, "O": 0.95, "Hf": 0.05, "Lu": 0.0, "Ti": 0.0}, "lowest_empty_state_shares": {"Si": 0.0, "O": 0.2, "Hf": 0.05, "Lu": 0.0, "Ti": 0.74}, "threshold_shift_V": -0.322, "largest_force_left_eV_per_angstrom": 0.103, "dopants": {"Lu": {"effective_coordination_number": 5.32, "oxygen_bond_angstrom": 2.213, "share_of_its_oxygens_on_Si": 0.55, "share_of_its_oxygens_on_Hf": 0.62}, "Ti": {"effective_coordination_number": 4.22, "oxygen_bond_angstrom": 1.864, "share_of_its_oxygens_on_Si": 0.3, "share_of_its_oxygens_on_Hf": 0.7}}, "Si_O_Si_bridges": 36, "oxygens_on_one_Si": 24, "O_O_bonds": 0}, "structure_from_the_learned_potentials": {"cell_angstrom": [10.5, 10.5, 29.0], "elements": "Si O O Si Si O O O O Si O O O Si O Si O Si O O O O Si O Si Si Si Si O O Si O O O Si Si Si Si O O O O Si O O O Si O O O O O O O O Si O O O O O O O O O Si O Si O Si O Si O O O Hf O O Hf O Hf Hf Hf O O Hf Hf O Hf O O O Hf O Hf O O O O O Hf Hf O O Hf O Hf O O O O O O Hf Hf O O Hf O O O O O Hf O Hf O O O Hf O Hf O O O Hf Hf O O Hf O O O O O Lu Ti O Lu O O O Lu O O Lu O O O Ti O Lu O O Lu", "tags": "011110101110101011011100011100110011010010000101001111111101111000100001212211212121211222211211112122212211112111122122121122222212211212112121111111111111111111111", "positions_angstrom": [[6.169, 8.598, 8.393], [2.124, 9.315, 15.726], [10.052, 3.089, 9.761], [9.038, 0.231, 11.424], [9.365, 6.984, 16.23], [3.147, 6.063, 6.634], [3.604, 6.421, 10.891], [7.966, 6.501, 5.891], [5.251, 8.19, 9.651], [0.157, 8.55, 10.716], [1.314, 7.55, 11.145], [3.481, 0.656, 8.054], [7.771, 6.246, 13.617], [1.668, 5.991, 7.324], [9.154, 7.742, 10.643], [1.436, 3.488, 6.025], [2.787, 1.229, 11.656], [5.189, 9.082, 13.115], [7.749, 8.847, 8.585], [2.636, 6.967, 18.256], [4.973, 1.266, 10.055], [6.49, 2.663, 12.678], [9.06, 3.06, 6.371], [9.16, 4.525, 7.015], [2.323, 1.757, 8.242], [0.105, 3.897, 11.077], [10.325, 2.034, 13.534], [2.049, 6.271, 10.386], [2.502, 4.258, 5.012], [5.231, 5.897, 5.234], [9.083, 8.112, 9.002], [9.403, 4.785, 11.572], [0.892, 1.212, 8.763], [1.892, 6.64, 8.804], [5.137, 6.988, 10.718], [1.76, 2.635, 17.136], [6.396, 6.218, 6.378], [3.509, 9.765, 16.467], [6.425, 4.864, 7.315], [9.197, 1.808, 7.404], [5.266, 4.94, 13.42], [5.918, 7.503, 7.234], [6.14, 3.351, 6.738], [2.119, 2.193, 6.689], [5.834, 2.175, 7.808], [2.9, 2.747, 9.392], [3.899, 4.96, 5.662], [5.445, 7.734, 12.183], [10.445, 3.09, 5.43], [4.702, 3.563, 5.989], [2.794, 6.174, 15.548], [5.087, 0.135, 12.634], [1.358, 4.847, 10.616], [9.068, 1.332, 12.681], [6.265, 5.91, 10.505], [3.702, 2.117, 10.699], [4.267, 3.419, 11.495], [9.008, 0.766, 9.896], [7.493, 2.953, 5.856], [7.66, 10.062, 11.816], [4.601, 8.558, 16.578], [0.548, 2.951, 12.389], [1.901, 3.42, 15.742], [9.209, 6.753, 8.222], [0.376, 6.528, 6.404], [5.028, 0.92, 8.472], [3.678, 8.806, 13.616], [9.854, 1.72, 8.887], [5.696, 10.062, 7.972], [9.309, 6.097, 6.774], [1.32, 4.409, 7.385], [5.063, 3.399, 12.899], [7.284, 10.154, 22.17], [9.162, 1.07, 19.638], [2.03, 2.418, 23.936], [5.534, 3.79, 22.46], [0.615, 3.234, 18.153], [5.778, 6.652, 18.417], [3.786, 6.374, 23.563], [6.955, 1.326, 15.227], [2.034, 3.788, 22.463], [3.683, 2.662, 19.802], [9.033, 9.04, 22.463], [5.453, 8.908, 20.317], [5.536, 5.228, 23.987], [9.063, 9.928, 18.533], [1.031, 7.596, 19.112], [7.282, 7.628, 21.979], [0.286, 6.375, 23.563], [0.281, 7.627, 21.979], [9.034, 7.67, 23.936], [7.913, 5.862, 19.483], [8.27, 2.518, 16.278], [5.535, 10.478, 23.986], [4.14, 6.549, 17.067], [7.304, 9.035, 18.103], [5.016, 1.091, 19.894], [8.507, 4.139, 17.617], [2.031, 7.668, 23.938], [3.309, 10.076, 18.018], [2.033, 9.039, 22.464], [7.285, 6.375, 23.562], [3.778, 7.627, 21.98], [4.893, 4.632, 17.121], [0.284, 1.126, 23.561], [0.284, 10.153, 22.173], [0.45, 2.226, 19.934], [9.992, 6.712, 17.71], [2.015, 3.616, 20.383], [9.314, 8.601, 15.871], [0.28, 2.377, 21.977], [2.053, 5.489, 13.145], [2.257, 1.13, 19.971], [0.347, 10.166, 16.013], [7.031, 7.759, 19.741], [9.034, 10.478, 23.986], [3.777, 2.377, 21.977], [1.31, 5.087, 14.836], [0.285, 4.904, 22.174], [2.034, 10.477, 23.987], [0.395, 5.88, 19.822], [5.531, 2.42, 23.932], [4.099, 0.542, 15.671], [3.687, 9.991, 19.869], [2.037, 5.227, 23.988], [3.784, 1.126, 23.561], [9.031, 2.42, 23.932], [3.784, 4.903, 22.173], [5.531, 7.669, 23.935], [9.034, 3.791, 22.461], [6.861, 3.864, 15.517], [7.284, 1.126, 23.559], [3.783, 10.153, 22.173], [2.058, 8.879, 20.341], [5.661, 3.724, 19.981], [5.533, 9.041, 22.462], [6.556, 4.672, 18.282], [7.279, 2.379, 21.976], [9.305, 3.624, 20.262], [6.89, 0.838, 13.288], [9.035, 5.228, 23.986], [8.846, 8.737, 20.178], [7.285, 4.906, 22.171], [0.342, 9.278, 17.996], [10.408, 9.833, 11.638], [3.752, 6.573, 13.622], [6.693, 5.519, 14.753], [3.281, 2.643, 17.798], [7.005, 1.862, 19.869], [4.242, 2.561, 14.043], [0.752, 0.81, 14.132], [6.444, 9.258, 14.136], [7.993, 6.164, 11.621], [5.406, 6.74, 15.244], [1.321, 1.127, 16.872], [5.02, 2.516, 16.135], [10.498, 8.916, 9.112], [7.77, 6.534, 16.243], [9.655, 2.842, 14.765], [9.54, 5.062, 19.02], [6.639, 2.448, 17.796], [6.723, 8.446, 16.07], [9.143, 0.697, 16.832], [10.202, 6.144, 15.152], [3.051, 0.631, 13.63]]}, "structure_after_r2SCAN": {"cell_angstrom": [10.5, 10.5, 29.0], "elements": "Si O O Si Si O O O O Si O O O Si O Si O Si O O O O Si O Si Si Si Si O O Si O O O Si Si Si Si O O O O Si O O O Si O O O O O O O O Si O O O O O O O O O Si O Si O Si O Si O O O Hf O O Hf O Hf Hf Hf O O Hf Hf O Hf O O O Hf O Hf O O O O O Hf Hf O O Hf O Hf O O O O O O Hf Hf O O Hf O O O O O Hf O Hf O O O Hf O Hf O O O Hf Hf O O Hf O O O O O Lu Ti O Lu O O O Lu O O Lu O O O Ti O Lu O O Lu", "tags": "011110101110101011011100011100110011010010000101001111111101111000100001212211212121211222211211112122212211112111122122121122222212211212112121111111111111111111111", "positions_angstrom": [[6.169, 8.598, 8.393], [2.011, 9.434, 15.735], [10.046, 3.099, 9.745], [8.977, 0.269, 11.437], [9.261, 7.144, 16.221], [3.147, 6.063, 6.634], [3.559, 6.488, 10.904], [7.966, 6.501, 5.891], [5.215, 8.228, 9.63], [0.101, 8.573, 10.746], [1.268, 7.58, 11.146], [3.481, 0.656, 8.054], [7.733, 6.276, 13.634], [1.668, 5.991, 7.324], [9.111, 7.739, 10.657], [1.436, 3.488, 6.025], [2.746, 1.306, 11.632], [5.128, 9.207, 13.079], [7.749, 8.847, 8.585], [2.511, 7.104, 18.226], [4.957, 1.286, 10.05], [6.443, 2.756, 12.713], [9.06, 3.06, 6.371], [9.16, 4.525, 7.015], [2.323, 1.757, 8.242], [0.071, 3.931, 11.055], [10.233, 2.134, 13.543], [2.01, 6.3, 10.398], [2.502, 4.258, 5.012], [5.231, 5.897, 5.234], [9.069, 8.101, 9.015], [9.366, 4.838, 11.51], [0.892, 1.212, 8.763], [1.892, 6.64, 8.804], [5.085, 7.057, 10.722], [1.622, 2.786, 17.136], [6.396, 6.218, 6.378], [3.392, 9.894, 16.476], [6.425, 4.864, 7.315], [9.197, 1.808, 7.404], [5.197, 5.056, 13.382], [5.918, 7.503, 7.234], [6.14, 3.351, 6.738], [2.119, 2.193, 6.689], [5.834, 2.175, 7.808], [2.907, 2.775, 9.357], [3.899, 4.96, 5.662], [5.392, 7.842, 12.162], [10.445, 3.09, 5.43], [4.702, 3.563, 5.989], [2.713, 6.295, 15.527], [5.046, 0.273, 12.638], [1.338, 4.866, 10.61], [9.004, 1.394, 12.674], [6.192, 5.964, 10.488], [3.696, 2.163, 10.68], [4.259, 3.472, 11.463], [8.999, 0.779, 9.9], [7.493, 2.953, 5.856], [7.589, 10.126, 11.822], [4.49, 8.693, 16.563], [0.478, 3.023, 12.396], [1.731, 3.582, 15.743], [9.209, 6.753, 8.222], [0.376, 6.528, 6.404], [5.028, 0.92, 8.472], [3.615, 8.934, 13.578], [9.854, 1.72, 8.887], [5.696, 10.062, 7.972], [9.309, 6.097, 6.774], [1.32, 4.409, 7.385], [5.011, 3.502, 12.895], [7.067, 10.334, 22.183], [8.965, 1.23, 19.649], [1.814, 2.598, 23.949], [5.318, 3.97, 22.473], [0.449, 3.349, 18.141], [5.623, 6.811, 18.441], [3.569, 6.554, 23.576], [6.872, 1.401, 15.27], [1.817, 3.968, 22.476], [3.483, 2.844, 19.824], [8.816, 9.22, 22.476], [5.261, 9.09, 20.328], [5.32, 5.408, 24.0], [8.913, 10.086, 18.544], [0.913, 7.742, 19.086], [7.066, 7.808, 21.992], [0.069, 6.555, 23.576], [0.064, 7.807, 21.992], [8.817, 7.85, 23.949], [7.76, 6.064, 19.506], [8.16, 2.657, 16.308], [5.319, 10.658, 23.999], [4.032, 6.696, 17.051], [7.156, 9.195, 18.102], [4.811, 1.265, 19.916], [8.344, 4.317, 17.62], [1.814, 7.848, 23.951], [3.186, 10.192, 18.027], [1.816, 9.219, 22.477], [7.069, 6.555, 23.575], [3.562, 7.807, 21.993], [4.832, 4.788, 17.085], [0.067, 1.306, 23.574], [0.067, 10.333, 22.186], [0.249, 2.392, 19.948], [9.863, 6.878, 17.71], [1.807, 3.783, 20.39], [9.176, 8.758, 15.871], [0.063, 2.557, 21.99], [1.992, 5.604, 13.117], [2.057, 1.303, 19.956], [0.247, 10.312, 16.032], [6.843, 7.954, 19.758], [8.817, 10.658, 23.999], [3.561, 2.557, 21.99], [1.219, 5.248, 14.803], [0.069, 5.084, 22.186], [1.818, 10.657, 24.0], [0.258, 6.041, 19.821], [5.314, 2.6, 23.945], [3.984, 0.676, 15.686], [3.487, 10.165, 19.892], [1.82, 5.407, 24.001], [3.568, 1.306, 23.574], [8.814, 2.6, 23.945], [3.568, 5.083, 22.186], [5.315, 7.849, 23.947], [8.818, 3.971, 22.474], [6.754, 3.935, 15.45], [7.068, 1.306, 23.572], [3.566, 10.333, 22.186], [1.866, 9.037, 20.342], [5.467, 3.886, 20.004], [5.317, 9.221, 22.475], [6.411, 4.837, 18.348], [7.063, 2.559, 21.989], [9.111, 3.812, 20.255], [6.855, 0.938, 13.323], [8.818, 5.408, 23.999], [8.639, 8.935, 20.209], [7.068, 5.086, 22.184], [0.198, 9.436, 18.02], [10.331, 9.845, 11.675], [3.697, 6.692, 13.608], [6.613, 5.625, 14.783], [3.137, 2.843, 17.806], [6.805, 1.991, 19.9], [4.159, 2.692, 14.038], [0.667, 0.926, 14.143], [6.372, 9.362, 14.117], [7.907, 6.167, 11.637], [5.318, 6.875, 15.226], [1.24, 1.266, 16.856], [4.921, 2.647, 16.157], [10.465, 8.928, 9.139], [7.675, 6.669, 16.228], [9.515, 2.933, 14.749], [9.377, 5.254, 19.038], [6.51, 2.601, 17.813], [6.617, 8.578, 16.063], [9.055, 0.857, 16.86], [10.145, 6.344, 15.15], [2.979, 0.75, 13.628]]}, "run_times": ["melt and quench of 2 cells with the learned potential PET-MAD, 64 runs (165 atoms): 2,186 to 5,502 s each on 4 vCPUs (AMD EPYC, Intel Xeon).", "r²SCAN relaxation, 128 runs (165 atoms): 105 to 862 s each on 16 vCPUs (AMD EPYC, Intel Xeon).", "HSE06 single point, 4 runs (165 atoms): 472 to 562 s each on 16 vCPUs (AMD EPYC)."]}